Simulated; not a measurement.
{"formula": "RbSrCo2Br8", "space_group": "P-1", "property": "relaxed structure and formation energy", "method": {"name": "r²SCAN+U+rVV10 (U = 2.3 eV on Co)", "program": "dft", "known_error": "On oxides and halides with a U in our tests, it missed measured formation enthalpies by 0.03 eV per atom and volumes by 2% on average. Its competing phases and elements may have used any of our builds. Put on one zero, their energies agreed within 0.13 meV per atom in nine of ten, but about one magnetic run in fifty ended in another state."}, "notes": ["A learned potential took the relaxation's first steps, and DFT finished it. No distortion of lower symmetry was looked for, except any that an order of spins or orbitals brings, so the crystal may be unstable against one.", "The hull is built from a list of measured and predicted phases of these elements, in the same method. Most of those were relaxed by a learned potential and then loosely by DFT, which in a few left the potential's cell as it was.", "The energies of the metals with a U, and of O₂, F₂ and Cl₂, each have a shift that is fitted to measured formation enthalpies.", "A label such as Br1 counts that element's sites, in the structure's order.", "The formation energy is relative to bcc Rb, fcc Sr (ferromagnetic in r²SCAN+rVV10, unlike the real metal; the moments lower that metal by about 8 meV per Sr atom), Co's fitted energy and solid Br₂.", "Our list of phases has no other structure of this formula, so none was compared.", "A non-collinear magnetic order, of which none was calculated, may be lower.", "Its gap is called direct or indirect in the zone of the magnetic cell, which is twice as large as the crystal's primitive cell and folds its bands.", "In our tests on five chlorides and bromides, the gap in r²SCAN with a U was up to 1.5 eV too narrow.", "r²SCAN+U+rVV10 can choose the wrong magnetic order, or give one to a crystal that really has none.", "With a U, an order of the d orbitals can distort a crystal far more than it really does."], "caution": "Some of these results are doubtful; see the notes after them.", "values": {"formation_energy_eV_per_atom": -1.193, "energy_above_hull_meV_per_atom": 106, "band_gap_eV": 0.33, "gap_is_direct": false, "least_direct_gap_eV": 0.36, "density_g_per_cm3": 3.92, "volume_Å3_per_atom": 32.88, "magnetic_order": "antiferromagnetic", "kind_of_order_is_decided_in_this_method": true, "net_moment_μB_per_formula_unit": 0.0, "dimensions_of_bonding": 3, "is_polar": false, "nearest_neighbours_Å": {"Co–Br": 2.39, "Sr–Br": 3.02, "Rb–Br": 3.54}, "neighbours": {"Rb": "10 Br at 3.54 to 3.91 Å [2 more Br at 4.47 Å]", "Sr": "6 Br (2 at 3.02, 2 at 3.05 and 2 at 3.07 Å) [SrBr₆ octahedron, angles 85 to 95°]", "Co": "4 Br (2 at 2.39, 1 at 2.40 and 1 at 2.42 Å) [CoBr₄ tetrahedron, angles 104 to 115°]", "Br1, Br2 and Br4": "1 Co at 2.39 to 2.40 Å, 1 Sr at 3.02 to 3.07 Å and 1 Rb at 3.54 to 3.91 Å", "Br3": "1 Co at 2.42 Å and 2 Rb at 3.69 and 3.84 Å"}, "lowest_mixture_of_other_formulas": [{"formula": "CoBr2", "space_group": "P-3m1", "share_of_atoms": 0.5, "formation_energy_eV_per_atom": -0.679, "structure_is_from": "the Materials Project"}, {"formula": "RbSr2Br5", "space_group": "P2_1/c", "share_of_atoms": 0.333, "formation_energy_eV_per_atom": -2.347, "structure_is_from": "the Materials Project"}, {"formula": "RbBr3", "space_group": "Pnma", "share_of_atoms": 0.167, "formation_energy_eV_per_atom": -1.063, "structure_is_by_analogy": true}], "energy_above_that_mixture_meV_per_atom": 106}, "structure": {"cell": {"a": 6.824, "b": 6.885, "c": 10.196, "alpha": 106.46, "beta": 91.78, "gamma": 118.79}, "sites": [["Rb", "1a", 0, 0, 0], ["Sr", "1f", 0.5, 0, 0.5], ["Co", "2i", 0.2294, 0.4906, 0.7561], ["Br", "2i", 0.1029, 0.5175, 0.333], ["Br", "2i", 0.2031, 0.1156, 0.6907], ["Br", "2i", 0.2565, 0.6135, 0.0062], ["Br", "2i", 0.4324, 0.2171, 0.2923]], "relaxed_in": "r²SCAN+U+rVV10 (U = 2.3 eV on Co)", "before_relaxation": {"source": "a calculated one from the Alexandria database", "space_group": "R-3", "cell": {"a": 6.991, "c": 30.428}, "sites": [["Rb", "3a", 0, 0, 0], ["Sr", "3b", 0, 0, 0.5], ["Co", "6c", 0, 0, 0.2522], ["Br", "6c", 0, 0, 0.3284], ["Br", "18f", 0.0002, 0.3568, 0.4394]]}}, "notes_on_the_results": {"notes": ["The crystal's relaxation began in space group R-3 with 12 atoms in the primitive cell, and didn't keep that symmetry.", "Through its 6 Br, Sr shares corners with 6 Co. Through its 4 Br, Co shares corners with 3 Sr. That count leaves out Rb.", "Occupations of the d shells' natural orbitals, out of 1 for each spin, with U = 2.3 eV on Co: Co, majority 1.00 × 5 and minority 0.99, 0.94, 0.13 × 2, 0.12.", "The electrons with a U may settle in several states, and this is the lowest that a search found in this cell. The orbitals with a U have less symmetry than the starting structure, and the atoms were free to follow."]}, "run_times": {"relaxation_and_ground_state": ["The learned potential PET-OMat, first guess at the structure, which DFT may not use (12 atoms): 10 s on 4 vCPUs (AMD EPYC).", "r²SCAN+U+rVV10 single point (12 atoms, 25 k-points, spin-polarised): 2.5 min on 4 vCPUs (Intel Xeon).", "r²SCAN+U+rVV10 search for the lowest filling of the orbitals, 2 runs (12 atoms, spin-polarised, light settings): 5.0 min (12 k-points) and 15 min (16 k-points) on 4 vCPUs (Intel Xeon).", "r²SCAN+U+rVV10 search for the lowest filling of the orbitals (24 atoms, 6 k-points, spin-polarised, light settings): 50 s on 16 vCPUs (Intel Xeon).", "r²SCAN+U+rVV10 single point, 2 runs (12 atoms): 35 s (32 k-points, light settings) and 50 s (25 k-points, spin-polarised) on 4 vCPUs (Intel Xeon).", "r²SCAN+U+rVV10 single point, 33 runs (spin-polarised): from 10 s (12 atoms, 50 k-points, light settings) to 76 s (24 atoms, 54 k-points) on 16 vCPUs, summing to 13 min.", "r²SCAN+U+rVV10 relaxation, 3 runs (12 atoms, spin-polarised): from 24 s (60 k-points, 2 steps) to 98 s (108 k-points, 8 steps) on 16 vCPUs (Intel Xeon), summing to 3.3 min.", "r²SCAN+U+rVV10 single point with band energies, 2 runs (24 atoms, 54 k-points, spin-polarised): 77 s (bands at 44 k-points) and 2.0 min (bands at 114 k-points) on 16 vCPUs (Intel Xeon).", "Together these used 7.2 vCPU-hours."]}}